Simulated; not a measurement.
{"formula": "Au2Zn2Sb", "space_group": "I4/mmm", "property": "optical response and colour of a metal", "method": {"name": "r²SCAN", "program": "dft", "known_error": "In our tests on 21 metals, its reflectance near 633 nm missed the measured one by 4 percentage points in the median, but by 19 to 28 in copper, TiN and AuAl₂, and in an earlier test by 38 in VN."}, "notes": ["The spectrum is that of independent particles, without local fields or spin–orbit coupling. The free electrons' damping isn't calculated, but taken as 0.1 eV. The transitions between bands are smeared by 0.1 eV, and their lifetimes, which would smooth peaks and dips, are left out.", "A reflectance is a flat surface's at normal incidence, and the colour is that of its mirror reflection in daylight. They and ε are means over polarisations. The film is free-standing and has that mean ε, and the sunlight is AM1.5G. The sphere is far smaller than the wavelength, and a value for a range is a mean over photon energy.", "r²SCAN puts the filled d bands of Au too high, so any transitions from them begin too low, in a true metal by some tenths of an eV.", "The lowest plasmon is taken as the first energy at which ε₁ rises through zero with an ε₂ under 2, or under 5 if that zero is sharp. The strongest peak of energy loss can lie far higher. Over 8 eV ε₁ often grazes zero, so the plasmon can be many eV wide, and another zero could have counted. Its energy hasn't been tested against measurement."], "structure": {"cell": {"a": 3.822, "c": 12.862}, "sites": [["Au", "4e", 0, 0, 0.3895], ["Zn", "4d", 0, 0.5, 0.25], ["Sb", "2a", 0, 0, 0]], "relaxed_in": "r²SCAN", "starting_structure": "a calculated one from the Alexandria database"}, "values": {"unscreened_plasma_energy_of_free_electrons_eV": 6.81, "least_unscreened_plasma_energy_over_polarisations_eV": 4.78, "polarisation_of_plasmon_and_onset": "across c", "lowest_plasmon_eV": 12.13, "interband_onset_eV": null, "reflectance_percent": {"450 nm": 66, "550 nm": 68, "633 nm": 69, "650 nm": 68}, "permittivity_at_633_nm": {"ε1": -12, "ε2": 25}, "interband_ε2": {"0.5 eV": 57, "0.75 eV": 40, "1 eV": 43, "1.25 eV": 34, "1.5 eV": 30, "2 eV": 25, "3 eV": 14, "5 eV": 5.0}, "plasmonic_quality_−ε1/ε2_at_633_nm": 0.48, "colour_CIELAB": {"L*": 86, "a*": 0, "b*": 2, "C*": 2}, "sunlight_absorbed_by_an_opaque_piece_percent": 28, "daylight_through_a_10_nm_film_percent": 18, "width_of_hyperbolic_range_eV": 0.0, "absorption_of_a_small_sphere_in_water_um2_per_um3": {"400 to 700 nm": 11, "700 to 1350 nm": 3.3}, "mean_interband_ε2_from_800_to_2500_nm": 39}, "ground_state": {"method": "r²SCAN", "program": "dft", "energy_above_hull_meV_per_atom": 104, "magnetic_order": "none"}, "notes_on_the_results": {"notes": ["The free electrons' plasma energy is 6.81 eV (7.6 across c and 4.8 along c). The plasmon is given for light polarised across c, where the crystal conducts best. With the transitions between bands, the lowest plasmon lies at 12.13 eV, where that polarisation's ε₁ rises through zero and ε₂, with the free electrons' part, is 1.3.", "For light polarised across c, the ε₂ of the transitions between bands is already over 1 at 0.3 eV, the lowest energy that is looked at, so no onset is given. A clear window, in which it stays under 1 just above the plasmon, is looked for only where the plasmon lies under 5 eV.", "At 633 nm, by axis, ε is −19 + 23i across c and 0.81 + 30i along c. Depending on the polarisation, it reflects 73% across c and 59% along c, a contrast of 14 points.", "The absorption of a small sphere of it in water has no strong, clear peak between 0.5 and 5 eV, but rises to 106 μm² per μm³ by 5 eV. The sphere's plasmon needs ε₁ near −3.5 and a small ε₂.", "From 1.19 eV to 1.97 eV, ε₁ is negative for one polarisation and positive for another, and that is the widest of several such stretches. But to count as hyperbolic it has to be larger in size than ε₂ in both, and no such range is 0.05 eV wide. Within that stretch it comes nearest at 1.33 eV, where ε is −35 + 40i across c and 7.1 + 26i along c."]}, "run_times": {"this_property": ["r²SCAN single point with independent-particle optics (5 atoms, 800 k-points, 400-point k-mesh for the optics, 69 bands, k·p interpolation between the k-points): 44 s on 4 vCPUs (AMD EPYC)."]}}